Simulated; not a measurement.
{"formula": "CsErSe2", "space_group": "R-3m", "property": "relaxed structure and formation energy", "method": {"name": "r²SCAN+rVV10", "program": "our DFT code", "known_error": "On compounds with a large volume per atom in our tests, it missed measured formation enthalpies by 0.06 eV per atom and volumes by 1.7% on average. Its competing phases and elements may have used any of our builds. Put on one zero, their energies agreed within 0.13 meV per atom in nine of ten, but about one magnetic run in fifty ended in another state."}, "notes": ["A learned potential took the relaxation's first steps, and DFT finished it. No distortion of lower symmetry was looked for, except any that an order of spins or orbitals brings, so the crystal may be unstable against one.", "The hull is built from a list of measured and predicted phases of these elements, in the same method. Most of those were relaxed by a learned potential and then loosely by DFT, which in a few left the potential's cell as it was.", "The formation energy is relative to bcc Cs, hcp Er (taken without spin, though weak 5d moments would lower that metal by about 20 meV per atom in r²SCAN with 4f frozen) and trigonal Se.", "Our list of phases has no other structure of this formula, so none was compared.", "Er is calculated as trivalent, with its 4f electrons held in the core, so their moment and levels are left out. Its PAW file is pslibrary's, regenerated with an added f projector that was set by agreement with VASP.", "Holding 4f in the core leaves false steps in formation energy from one lanthanide to the next. The energy above the hull mostly cancels these steps. A frozen 4f shell overstates the lanthanides' contraction. In our r²SCAN tests against measured cells, insulators' volumes were typically 2% too large with Pr or Nd and 1 to 2% too small with Dy to Tm, against 0.5% too large with Y, La or Lu.", "The gap in r²SCAN+rVV10 is usually too narrow, but the 4f levels that are left out, above all Pr's and Tb's, can really lie inside a wide gap, and make the real one narrower still."], "values": {"formation_energy_eV_per_atom": -2.033, "energy_above_hull_meV_per_atom": 0, "band_gap_eV": 2.1, "gap_is_direct": false, "least_direct_gap_eV": 2.89, "density_g_per_cm3": 6.1, "volume_Å3_per_atom": 31.19, "magnetic_order_without_4f_moments": "none", "dimensions_of_bonding": 3, "is_polar": false, "nearest_neighbours_Å": {"Er–Se": 2.85, "Cs–Se": 3.55}, "neighbours": {"Cs": "6 Se at 3.55 Å", "Er": "6 Se at 2.85 Å [ErSe₆ octahedron, angles 86 to 94°]", "Se": "3 Er at 2.85 Å and 3 Cs at 3.55 Å"}, "lowest_mixture_of_other_formulas": [{"formula": "CsEr3Se5", "space_group": "Pnma", "share_of_atoms": 0.75, "formation_energy_eV_per_atom": -2.147, "structure_is_from": "the Materials Project"}, {"formula": "Cs2Se", "space_group": "Pnma", "share_of_atoms": 0.25, "formation_energy_eV_per_atom": -1.319, "structure_is_from": "the Materials Project"}], "energy_above_that_mixture_meV_per_atom": -93}, "structure": {"cell": {"a": 4.166, "c": 24.907}, "sites": [["Cs", "3a", 0, 0, 0], ["Er", "3b", 0, 0, 0.5], ["Se", "6c", 0, 0, 0.2284]], "relaxed_in": "r²SCAN+rVV10", "before_relaxation": {"source": "a calculated one, made by putting other elements into a structure from the Materials Project or the Crystallography Open Database and relaxing it with the learned potential PET-OMat", "space_group": "R-3m", "cell": {"a": 4.233, "c": 25.089}, "sites": [["Cs", "3a", 0, 0, 0], ["Er", "3b", 0, 0, 0.5], ["Se", "6c", 0, 0, 0.2279]]}}, "notes_on_the_results": {"notes": ["Through its 6 Se, Er shares edges with 6 Er. That count leaves out Cs.", "The relaxed crystal is itself among the listed phases, one built by analogy with a form of RbErSe₂.", "No moments survive from a start with parallel spins.", "The band gap is indirect, from Γ to the zone-boundary point k = (0, 0.5, 1). The least direct gap lies at the zone-boundary point k = (0, 0.5, 1). Here k is in the reciprocal axes of the conventional cell."]}, "run_times": {"relaxation_and_ground_state": ["The learned potential PET-OMat, first guess at the structure, which DFT may not use (4 atoms): 9 s on 4 vCPUs (AMD EPYC).", "Our DFT code, r²SCAN+rVV10 single point, 2 runs (4 atoms): 5 s (100 k-points, spin-polarised) and 6 s (392 k-points) on 4 vCPUs.", "Our DFT code, r²SCAN+rVV10 relaxation (4 atoms, 100 k-points, 5 steps): 9 s on 4 vCPUs (Intel Xeon 6975P-C).", "Our DFT code, r²SCAN+rVV10 single point with band energies, 2 runs (4 atoms, 100 k-points): 4 s (bands at 8 k-points) and 6 s (bands at 50 k-points) on 4 vCPUs (AMD EPYC).", "Together these used 2.6 vCPU-minutes."]}}